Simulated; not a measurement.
{"property": "binding energies and charge levels of a defect pair", "host": "wurtzite GaN", "formula": "GaN", "space_group": "P6_3mc", "defect": "Mg on a site of Ga next to Mg on a site of Ga", "symbol": "Mg_Ga–Mg_Ga", "method": "The defects' values and the gaps are calculated by DFT, and not measured. The main ones are the hybrid HSE06's, with r²SCAN's beside them where those were obtained. The program is the DFT code, a plane-wave PAW code, at 420 eV, with one mean-value k-point in each supercell. In every functional the cell is held at r²SCAN's lattice, and the host's sites and the distances between them are r²SCAN's. At each charge r²SCAN relaxed many starts in the small cell (sites, bonds made or broken, spins and random moves), and the best of those in the main cell. HSE06 then relaxed the best few at the charges that might be stable, with further starts where a carrier might settle on one atom. Charged cells have Kumagai and Oba's correction (Phys. Rev. B 89, 195205), by our own code, with the static permittivity. Band edges are the perfect crystal's in the same functional, a hybrid's from a coarse mesh plus r²SCAN's change to a fine one, and they aren't shifted to the measured gap. As a check of the size, r²SCAN's lowest structures were relaxed again in the large cell. There is no spin–orbit coupling, dispersion term or vibrational energy. Each run's spin is collinear and fixed. Open shells with no net spin were tried only on dangling bonds in a covalent crystal, or where some moments had turned over by themselves. Holes on separate anions were mostly tried only with parallel spins, so their net spin is undecided.", "known_error": "Against 60 measured levels of pairs, most of them in Si and none a deep one in an oxide, this method's HSE06 missed by 0.09 eV on average and by at most 0.42, so close levels or spins may be in the wrong order, and 14 of the 60 came out metastable or at or beyond a band's edge. Against 18 measured binding energies HSE06 missed by 0.21 eV on average and by at most 0.74, nearly always binding too strongly. Other functionals' values weren't checked against measurements. Levels in wide-gap oxides and nitrides are probably less sure, since they move with the share of exact exchange. The large cell moved about 95% of r²SCAN's levels and bindings by 0.09 eV or less, though it tends to move a layered host's further. Searching 61 defects again, with three times the random moves, found a lower state in HSE06 for 5 of them, by 0.2 to 0.5 eV, and at 7 of 183 stable charges.", "definitions": "The two parts are nearest neighbours of their kinds of site, and an interstitial lies beside its partner or on an atom beside it. A binding energy is the separate parts' energy less the pair's, so it's positive where they attract. At a fixed charge the parts share it in the cheapest way that their counted states allow, which may leave a hole (h⁺) or an electron (e⁻) to the crystal. At a given Fermi level each has its own stable charge, and electrons come and go at that level. A neutral defect is the lowest of its neutral state and its charged ones with their carriers given to the crystal, at the band's edge or self-trapped. Each charge has the lowest sites, shape and spin that were found for it, so a level may join states on unlike sites. Levels are thermodynamic. Stable charges, structures and unlabelled values are HSE06's. A level at or just beyond an edge is of a localised state, and may lie inside the real gap, above all where HSE06's is too narrow. Another functional's values are for the same charges, from its own valence band, and may lie outside its own gap. They're left out where no such state was obtained in it, or its lowest isn't counted. A state isn't counted if a carrier has over 30% of its weight spread on the far half of the atoms, so shallow, hydrogen-like levels are missing, and such a donor or acceptor shows as charged across the gap. Nor is one in which the host breaks down at an extreme charge, by joining its anions with more holes than the parts bring or by further atoms leaving their sites, though most that have a milder charge's shape do count, as do most pairs with v_O at +2. Such states weren't searched in full. A state's energy is its cell's less the perfect cell's, with its electrons exchanged at the valence band's top and no reservoir for its atoms. Its nearest atoms are in Å from its middle. An atom's moment is the spin in its share of the cell, which can be a neighbour's dangling bond's. A small v is a vacancy.", "notes_with_values_in_HSE06_unless_they_name_another_method": ["Some of these results are doubtful; see the notes after them."], "band_gap_eV": {"HSE06": 3.2, "r2SCAN": 2.35}, "binding_energies": {"at_fixed_charge": [{"reaction": "Mg_Ga(-1) + Mg_Ga(0) → Mg_Ga–Mg_Ga(-1)", "binding_eV": {"HSE06": 0.25}}, {"reaction": "Mg_Ga(-1) + Mg_Ga(-1) → Mg_Ga–Mg_Ga(-2)", "binding_eV": {"HSE06": -0.51, "r2SCAN": -0.5, "r2SCAN_in_the_large_cell": -0.49}}], "by_fermi_level_in_HSE06": [{"fermi_level": "the valence band's top", "reaction": "Mg_Ga(0) + Mg_Ga(0) + e⁻ → Mg_Ga–Mg_Ga(-1)", "binding_eV": {"HSE06": 0.12}}, {"fermi_level": "mid-gap", "reaction": "Mg_Ga(-1) + Mg_Ga(-1) → Mg_Ga–Mg_Ga(-2)", "binding_eV": {"HSE06": -0.51}}, {"fermi_level": "the conduction band's bottom", "reaction": "Mg_Ga(-1) + Mg_Ga(-1) → Mg_Ga–Mg_Ga(-2)", "binding_eV": {"HSE06": -0.51}}], "between_neutral_defects_in_HSE06": {"binding_eV": {"HSE06": 0.12}, "with_their_carriers_in_the_crystal": ["Mg_Ga–Mg_Ga(-1)"]}, "further_apart_in_r2SCAN": {"charge": -2, "about": "Some pairings beyond nearest neighbours, on the nearest pair's kinds of site, each relaxed once at its spin, with no search. A negative energy means that it's bound more strongly.", "pairings": [{"sites_apart_Å": 4.5, "energy_above_the_nearest_pair_eV": {"r2SCAN": -0.21}}, {"sites_apart_Å": 4.5, "energy_above_the_nearest_pair_eV": {"r2SCAN": -0.2}}, {"sites_apart_Å": 4.5, "energy_above_the_nearest_pair_eV": {"r2SCAN": -0.19}}]}}, "stable_charges_in_HSE06": [-1, -2], "charge_transition_levels": [{"transition": "(-1/-2)", "above_valence_band_eV": {"HSE06": 0.89, "r2SCAN": 0.51, "r2SCAN_in_the_large_cell": 0.5}, "below_conduction_band_in_HSE06_eV": 2.31}], "parts_alone": {"Mg_Ga": {"stable_charges_in_HSE06": [0, -1], "charge_transition_levels": [{"transition": "(0/-1)", "above_valence_band_eV": {"HSE06": 0.13}, "below_conduction_band_in_HSE06_eV": 3.07}]}}, "states": [{"method": "HSE06", "charge": -1, "stable_for_fermi_levels_eV": [0.0, 0.89], "net_spin_μB": 1, "structure": "One Mg lies on a 4-fold site of Ga, with 4 N at 2.00 to 2.14 Å. One Mg lies on a 4-fold site of Ga, with 4 N at 2.01 to 2.09 Å. Those two atoms are 3.21 Å apart. Its largest moments, in μB, are 0.72 on N.", "energy_eV": {"HSE06": 3722.489}, "of_which_Kumagai_Oba_correction_eV": 0.225, "nearest_atoms": ["Mg 0.81 -0.47 -1.31", "Mg -0.81 0.47 1.31", "N -0.85 0.49 -1.88", "N -2.43 -0.54 0.69", "N -0.75 2.38 0.69", "N 0.84 -2.41 -1.87", "N 2.51 0.47 -1.87", "N -0.73 0.42 3.36", "N 0.96 -0.55 0.83"]}, {"method": "HSE06", "charge": -2, "stable_for_fermi_levels_eV": [0.89, 3.2], "net_spin_μB": 0, "structure": "One Mg lies on a 4-fold site of Ga, with 4 N at 2.01 to 2.05 Å. One Mg lies on a 4-fold site of Ga, with 4 N at 2.00 to 2.06 Å. Those two atoms are 3.16 Å apart.", "energy_eV": {"HSE06": 3723.381}, "of_which_Kumagai_Oba_correction_eV": 0.792, "nearest_atoms": ["Mg -0.79 0.46 -1.29", "Mg 0.79 -0.46 1.29", "N -0.87 0.50 0.72", "N 2.48 0.50 0.64", "N 0.80 -2.40 0.64", "N -2.47 -0.51 -1.96", "N -0.79 2.39 -1.96", "N 0.89 -0.51 -1.94", "N 0.81 -0.47 3.35"]}], "search": {"charges_tried": [-4, -3, -2, -1, 0, 1, 2, 3, 4], "r2SCAN_relaxations_in_the_small_cell": 356, "r2SCAN_relaxations_in_the_main_cell": 18, "HSE06_relaxations": 19}, "host_crystal": {"lattice": "relaxed in r²SCAN", "primitive_cell_Å": ["3.1830 0.0000 0.0000", "-1.5915 2.7566 0.0000", "0.0000 0.0000 5.1833"], "atoms_Å": ["Ga 0.0000 1.8377 0.0001", "Ga 1.5915 0.9189 2.5917", "N 0.0000 1.8377 1.9530", "N 1.5915 0.9189 4.5447"], "static_permittivity_in_r2SCAN_xx_yy_zz": [9.6, 9.6, 10.6], "supercells": {"small": {"atoms": 72, "nearest_image_Å": 9.9}, "main": {"atoms": 156, "nearest_image_Å": 12.6, "matrix": [[3, -1, 1], [-2, -3, 2], [1, -2, -2]], "k_point": [0.23, 0.27, 0.25]}, "large": {"atoms": 312, "nearest_image_Å": 16.4}}}, "notes_on_the_results": {"notes_with_values_in_HSE06_unless_they_name_another_method": ["Mg_Ga–Mg_Ga(0) has a state whose carrier is too diffuse for this cell (36% of it is on the far half of the atoms), which isn't counted. As the cell gives it, it would be stable by up to 0.16 eV, so a level near that band may be missing."]}, "run_times": ["search of many r²SCAN relaxations, four at a time, in the small cell, 11 runs (72 atoms): 428 to 1,051 s each on 16 vCPUs (AMD EPYC).", "r²SCAN relaxation, in the main cell, 23 runs: 49 to 179 s each on 8 vCPUs (AMD EPYC, Intel Xeon).", "HSE06 band edges, in the primitive cell (4 atoms): 11 s on 32 vCPUs (AMD EPYC).", "r²SCAN band edges, in the primitive cell, 2 runs (4 atoms): 6 to 9 s each on 32 vCPUs (AMD EPYC).", "HSE06 relaxation, in the main cell, 19 runs: 6 to 31 s each on one H100.", "HSE06 relaxation, in the main cell: 1,162 s on 16 vCPUs (AMD EPYC).", "r²SCAN relaxation, in the large cell: 58 s on 32 vCPUs (AMD EPYC).", "r²SCAN relaxation, in the large cell, 3 runs: 5 to 10 s each on one H100."]}